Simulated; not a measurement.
{"formula": "CaAl2Te4", "space_group": "P4/nbm", "property": "shifts of the vibrations at Γ with pressure", "method": {"name": "harmonic modes at Γ, from force constants by displacements in r²SCAN+rVV10, in cells with 2% less and more volume, with the shape and atoms relaxed", "program": "The DFT code, with our own scripts for the modes and their slopes", "known_error": "In our tests on 14 insulators without moments, half of 62 measured slopes, all under 10 cm⁻¹ per GPa, were met within 0.4, and nine in ten within 1.1."}, "notes": ["A Grüneisen parameter is −d ln ν/d ln V, and a slope is that times the frequency over the bulk modulus, both at zero pressure and 0 K.", "Under 50 cm⁻¹ neither a Grüneisen parameter nor a slope counts as a value, since a small error in the forces can change them much.", "In our tests, two codes' Grüneisen parameters differed by up to 0.15 for lines above 170 cm⁻¹, and mostly by up to 0.4 for those from 90 to 150, and none under 90 was compared. For a line near 90 cm⁻¹ that pressure softens fast, they were −5.9 and −4.4.", "Polar modes are taken at their transverse frequencies.", "The values leave out spin–orbit coupling.", "The remaining notes are on the crystal's structure and ground state.", "The gap in r²SCAN+rVV10 is typically 20 to 30% too narrow, by our tests.", "With spin–orbit coupling a gap in r²SCAN+rVV10 is usually too narrow, so it needn't be nearer the real one than the gap without."], "structure": {"origin_choice": 2, "cell": {"a": 8.08, "c": 6.703}, "sites": [["Ca", "2a", 0.25, 0.25, 0], ["Al", "2c", 0.75, 0.25, 0], ["Al", "2d", 0.75, 0.25, 0.5], ["Te", "8m", 0.0725, 0.9275, 0.2474]], "relaxed_in": "r²SCAN+rVV10", "starting_structure": "a calculated one, made by putting other elements into a structure from the Materials Project or the Crystallography Open Database and relaxing it with the learned potential PET-OMat"}, "values": {"highest_mode_slope_cm-1_per_GPa": 5.0, "highest_mode_gruneisen_parameter": 0.41, "least_gruneisen_parameter_of_modes_from_50_cm-1": 0.2, "modes": [{"frequency_cm-1": 46, "symmetry": "B2u", "allowed_in": "neither Raman nor infrared", "gruneisen_parameter": null, "slope_cm-1_per_GPa": null, "kinetic_energy_and_motion": "Te 100%"}, {"frequency_cm-1": 57, "symmetry": "A2g", "allowed_in": "neither Raman nor infrared", "gruneisen_parameter": 0.3, "slope_cm-1_per_GPa": 0.5, "kinetic_energy_and_motion": "Te 68%, Ca 32%"}, {"frequency_cm-1": 70, "symmetry": "Eg", "allowed_in": "Raman", "gruneisen_parameter": 2.1, "slope_cm-1_per_GPa": 4.7, "kinetic_energy_and_motion": "Te 85%"}, {"frequency_cm-1": 71, "symmetry": "B1g", "allowed_in": "Raman", "gruneisen_parameter": 1.1, "slope_cm-1_per_GPa": 2.7, "kinetic_energy_and_motion": "Te 100%"}, {"frequency_cm-1": 72, "symmetry": "B2g", "allowed_in": "Raman", "gruneisen_parameter": 2.2, "slope_cm-1_per_GPa": 5.1, "kinetic_energy_and_motion": "Te 90%"}, {"frequency_cm-1": 73, "symmetry": "Eu", "allowed_in": "infrared", "gruneisen_parameter": 0.2, "slope_cm-1_per_GPa": 0.5, "kinetic_energy_and_motion": "Te 89%"}, {"frequency_cm-1": 80, "symmetry": "Eg", "allowed_in": "Raman", "gruneisen_parameter": 1.0, "slope_cm-1_per_GPa": 2.5, "kinetic_energy_and_motion": "Te 92%"}, {"frequency_cm-1": 84, "symmetry": "Eu", "allowed_in": "infrared", "gruneisen_parameter": 0.8, "slope_cm-1_per_GPa": 2.2, "kinetic_energy_and_motion": "Te 78%, Ca 16%"}, {"frequency_cm-1": 87, "symmetry": "Eg", "allowed_in": "Raman", "gruneisen_parameter": 0.4, "slope_cm-1_per_GPa": 1.2, "kinetic_energy_and_motion": "Te 84%"}, {"frequency_cm-1": 89, "symmetry": "A2g", "allowed_in": "neither Raman nor infrared", "gruneisen_parameter": 4.5, "slope_cm-1_per_GPa": 13.0, "kinetic_energy_and_motion": "Ca 68%, Te 32%"}, {"frequency_cm-1": 91, "symmetry": "A1u", "allowed_in": "neither Raman nor infrared", "gruneisen_parameter": 1.4, "slope_cm-1_per_GPa": 4.0, "kinetic_energy_and_motion": "Te 100%"}, {"frequency_cm-1": 93, "symmetry": "A2u", "allowed_in": "infrared", "gruneisen_parameter": 1.5, "slope_cm-1_per_GPa": 4.5, "kinetic_energy_and_motion": "Ca 56%, Te 38%"}, {"frequency_cm-1": 118, "symmetry": "B2g", "allowed_in": "Raman", "gruneisen_parameter": 0.3, "slope_cm-1_per_GPa": 1.2, "kinetic_energy_and_motion": "Te 90%"}, {"frequency_cm-1": 121, "symmetry": "A2u", "allowed_in": "infrared", "gruneisen_parameter": 1.1, "slope_cm-1_per_GPa": 4.5, "kinetic_energy_and_motion": "Te 62%, Ca 36%"}, {"frequency_cm-1": 122, "symmetry": "B1u", "allowed_in": "neither Raman nor infrared", "gruneisen_parameter": 0.4, "slope_cm-1_per_GPa": 1.6, "kinetic_energy_and_motion": "Te 100%"}, {"frequency_cm-1": 123, "symmetry": "Eg", "allowed_in": "Raman", "gruneisen_parameter": 3.2, "slope_cm-1_per_GPa": 12.7, "kinetic_energy_and_motion": "Ca 86%"}, {"frequency_cm-1": 123, "symmetry": "Eu", "allowed_in": "infrared", "gruneisen_parameter": 3.2, "slope_cm-1_per_GPa": 13.0, "kinetic_energy_and_motion": "Ca 77%, Te 23%"}, {"frequency_cm-1": 136, "symmetry": "A1g", "allowed_in": "Raman", "gruneisen_parameter": 0.8, "slope_cm-1_per_GPa": 3.5, "kinetic_energy_and_motion": "Te 100%"}, {"frequency_cm-1": 150, "symmetry": "A1g", "allowed_in": "Raman", "gruneisen_parameter": 0.5, "slope_cm-1_per_GPa": 2.4, "kinetic_energy_and_motion": "Te 100%"}, {"frequency_cm-1": 152, "symmetry": "B1u", "allowed_in": "neither Raman nor infrared", "gruneisen_parameter": 0.6, "slope_cm-1_per_GPa": 3.2, "kinetic_energy_and_motion": "Te 100%"}, {"frequency_cm-1": 263, "symmetry": "Eu", "allowed_in": "infrared", "gruneisen_parameter": 0.69, "slope_cm-1_per_GPa": 5.9, "kinetic_energy_and_motion": "Al 89%; stretches Al–Te"}, {"frequency_cm-1": 263, "symmetry": "Eg", "allowed_in": "Raman", "gruneisen_parameter": 0.64, "slope_cm-1_per_GPa": 5.5, "kinetic_energy_and_motion": "Al 86%; stretches Al–Te"}, {"frequency_cm-1": 289, "symmetry": "B2g", "allowed_in": "Raman", "gruneisen_parameter": 0.53, "slope_cm-1_per_GPa": 5.0, "kinetic_energy_and_motion": "Al 90%; stretches Al–Te"}, {"frequency_cm-1": 289, "symmetry": "A2u", "allowed_in": "infrared", "gruneisen_parameter": 0.55, "slope_cm-1_per_GPa": 5.1, "kinetic_energy_and_motion": "Al 90%; stretches Al–Te"}, {"frequency_cm-1": 310, "symmetry": "Eu", "allowed_in": "infrared", "gruneisen_parameter": 0.3, "slope_cm-1_per_GPa": 3.0, "kinetic_energy_and_motion": "Al 85%; stretches Al–Te"}, {"frequency_cm-1": 337, "symmetry": "Eg", "allowed_in": "Raman", "gruneisen_parameter": 0.35, "slope_cm-1_per_GPa": 3.8, "kinetic_energy_and_motion": "Al 85%; stretches Al–Te"}, {"frequency_cm-1": 352, "symmetry": "B2g", "allowed_in": "Raman", "gruneisen_parameter": 0.35, "slope_cm-1_per_GPa": 4.0, "kinetic_energy_and_motion": "Al 90%; stretches Al–Te"}, {"frequency_cm-1": 373, "symmetry": "A2u", "allowed_in": "infrared", "gruneisen_parameter": 0.41, "slope_cm-1_per_GPa": 5.0, "kinetic_energy_and_motion": "Al 93%; stretches Al–Te"}], "bulk_modulus_GPa": 31, "percent_change_of_axes_for_1_percent_of_volume": {"a": 0.4, "c": 0.2}}, "ground_state": {"method": "r²SCAN+rVV10", "program": "dft", "energy_above_hull_meV_per_atom": 7, "magnetic_order": "none"}, "notes_on_the_results": {"notes": ["A separate calculation of its harmonic spectrum, by frozen waves, found no imaginary mode at its own wavevectors."]}, "run_times": {"this_property": ["r²SCAN+rVV10 relaxation in a fixed cell, 5 runs (14 atoms, 96 k-points): from 10 s (2 steps) to 14 s (3 steps) on 16 vCPUs (AMD EPYC), summing to 62 s.", "r²SCAN+rVV10 finite-difference Γ-point phonons with their ground state, 3 runs (14 atoms, 36 k-points): 61 s to 1.9 min each on 16 vCPUs (Intel Xeon), summing to 4.1 min.", "Together these used 82 vCPU-minutes."]}}